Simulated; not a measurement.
{"material": "amorphous SiO₂/largely crystalline HfO₂ with an oxide layer of 75% Pm and 25% Lu", "family": "dipole layers between amorphous silica and largely crystalline hafnia", "design": {"dopant": "Pm", "codopant": "Lu", "share": 25}, "added_cations_1e14_per_cm2": {"Lu": 1.81, "Pm": 5.44}, "method": "Learned potentials made this structure. NEP89 quenched the two films, and PET-MAD relaxed them, and then, with every mass set to 25 u, melted the middle of the stack at 5000 K, held it at 3200 K for 4.5 ps, cooled it to 1400 K in 9 ps and then to 100 K, and relaxed it. r²SCAN in our DFT code at 500 eV (PAW, Γ point, dipole correction) then relaxed it for up to 12 steps, towards 0.12 eV/Å. Atoms tagged 0 stayed where the potentials put them, and those tagged 2 moved as one body. The undoped stacks' and crystalline oxides' values were calculated beforehand in our DFT code, with the same PAW files. A threshold shift is the vacuum step of a blank, which is the same stack with a layer of HfO₂, less this stack's. The learned potential is poor for open 4f shells, so it melted La in place of Pm, and only the DFT relaxation tells the two apart. There Pm is trivalent, with its 4f electrons held in the core, so their levels are left out of the gap.", "check_against_measurements": "This method missed its check: for six elements, differences between mean shifts were 0.32 V off, where 0.25 was allowed and predicting no change gives 0.44. That supports a large change's direction, and not its size. The other quantities are unchecked. No measured shift was compared for Lu. No measured shift was compared for Pm.", "limits": "There is no silicon channel, gate metal or fixed charge, and the layer was put at the interface by hand. The potentials have no explicit long-range electrostatics. PET-MAD's energies favour large dipoles more than r²SCAN's do, so it probably exaggerates differences between layers. The slab's free faces can set its gap. The melt's height is fixed by an assumed volume for each oxide, which the added thickness mostly repeats.", "note": "This is one small glass. Its step scatters from glass to glass by 0.6 to 1.2 V, depending on the layer, so only the mean of many is a prediction. A state's shares are as our DFT code divides it among the atoms, and another division would give other shares.", "caution": "Some of these results are doubtful; see the notes after them.", "zero_of_the_shifts": "The blank only adds HfO₂ to HfO₂, which should shift nothing, yet its vacuum step lies 0.26 ± 0.05 V from that of the stack with no layer, for an unknown cause. So the zero of these shifts is unsure by about that much, and those from the blank were mostly more negative than the measured ones.", "threshold_shift_of_all_cells_V": {"mean": -0.465, "standard_error": 0.071, "cells": 128, "mean_from_the_stack_with_no_layer": -0.201}, "r2SCAN": {"vacuum_step_hafnia_less_silica_eV": -0.892, "slab_gap_eV": 4.163, "highest_filled_state_shares": {"Si": 0.0, "O": 0.9, "Hf": 0.01, "Pm": 0.02, "Lu": 0.07}, "lowest_empty_state_shares": {"Si": 0.0, "O": 0.4, "Hf": 0.6, "Pm": 0.0, "Lu": 0.0}, "threshold_shift_V": -0.652, "largest_force_left_eV_per_angstrom": 0.368, "dopants": {"Lu": {"effective_coordination_number": 3.92, "oxygen_bond_angstrom": 2.107, "share_of_its_oxygens_on_Si": 0.5, "share_of_its_oxygens_on_Hf": 0.38}, "Pm": {"effective_coordination_number": 5.07, "oxygen_bond_angstrom": 2.353, "share_of_its_oxygens_on_Si": 0.52, "share_of_its_oxygens_on_Hf": 0.44}}, "Si_O_Si_bridges": 43, "oxygens_on_one_Si": 11, "O_O_bonds": 0}, "structure_from_the_learned_potentials": {"cell_angstrom": [10.5, 10.5, 29.0], "elements": "Si O Si Si Si O O O O Si O O Si O O O O O Si O O Si O O Si Si O Si O Si O O O O Si O O Si O Si O O O Si Si O Si Si Si O Si O O O Si O O O O O O O O Si O O O O O Si O O Hf O Hf O O O O O O Hf O O O Hf Hf O Hf O O Hf Hf Hf O O Hf O Hf O O Hf Hf Hf O Hf O O O Hf O O Hf Hf Hf O O O O O O Hf O O Hf O O O O O O O O O O Hf O O Hf Hf O O O O O Pm O Lu O O Pm Pm Lu O O O Pm O Pm O Pm O O O", "tags": "00001001110001000001110011011001110110111000011011000011100110111100100022121212221221212222211121112112212222112212212112211122222111111211111111111111111111111111", "positions_angstrom": [[8.664, 9.329, 6.052], [10.185, 8.838, 5.991], [7.684, 6.596, 5.905], [7.259, 2.282, 8.331], [6.334, 8.944, 10.967], [2.057, 10.131, 5.973], [5.978, 1.662, 7.537], [3.829, 3.462, 11.974], [2.723, 5.719, 11.247], [2.793, 2.344, 8.941], [9.453, 3.037, 5.058], [3.985, 9.291, 7.448], [4.941, 5.082, 6.078], [6.347, 3.616, 14.284], [10.035, 4.465, 7.307], [1.264, 8.725, 8.037], [8.048, 9.364, 7.572], [1.68, 3.224, 8.104], [7.469, 8.053, 8.372], [2.833, 7.631, 12.902], [3.342, 7.415, 9.037], [4.325, 8.313, 12.945], [6.226, 5.941, 5.562], [8.746, 0.332, 5.442], [5.263, 4.349, 8.989], [4.168, 5.04, 11.674], [8.416, 2.32, 7.216], [7.787, 3.054, 13.766], [4.148, 3.179, 9.076], [5.539, 1.998, 5.992], [4.389, 0.881, 5.721], [1.212, 3.524, 12.4], [0.725, 5.838, 9.423], [7.171, 9.869, 11.944], [3.386, 0.126, 6.763], [7.702, 1.551, 9.682], [9.275, 3.59, 10.573], [2.026, 5.938, 5.926], [8.764, 4.349, 13.644], [1.847, 6.965, 11.799], [6.751, 3.772, 8.768], [6.88, 1.986, 5.069], [7.811, 8.13, 5.304], [4.512, 8.522, 8.75], [0.859, 4.606, 8.221], [7.599, 2.393, 12.249], [8.594, 2.175, 10.95], [1.22, 8.806, 6.415], [2.414, 2.64, 11.917], [5.147, 5.17, 10.368], [9.922, 4.499, 5.678], [8.8, 5.603, 5.283], [1.813, 5.718, 7.527], [5.887, 7.891, 8.231], [2.597, 10.442, 13.325], [9.669, 1.025, 11.282], [5.496, 7.87, 11.89], [4.932, 5.23, 7.682], [3.539, 5.602, 5.46], [1.413, 7.968, 10.543], [5.173, 0.684, 15.231], [0.9, 5.006, 5.162], [5.106, 9.442, 9.969], [1.686, 7.348, 9.033], [7.606, 8.266, 10.004], [2.952, 2.726, 16.78], [4.967, 3.49, 5.768], [1.839, 7.519, 5.673], [0.442, 6.701, 12.525], [8.409, 1.913, 5.645], [7.998, 6.759, 7.52], [3.024, 1.074, 8.006], [6.31, 5.254, 22.416], [7.422, 3.504, 22.125], [4.758, 10.451, 19.727], [10.143, 0.002, 21.928], [0.903, 3.412, 18.219], [7.752, 1.755, 23.939], [8.609, 0.225, 18.07], [4.943, 1.752, 23.891], [10.142, 3.497, 21.924], [3.646, 0.001, 23.514], [3.077, 8.011, 16.846], [2.174, 0.001, 22.122], [7.423, 0.006, 22.126], [2.106, 8.814, 18.397], [1.058, 1.751, 22.405], [6.162, 5.206, 20.285], [1.06, 8.751, 22.407], [2.502, 8.752, 23.937], [2.501, 1.754, 23.931], [8.898, 3.502, 23.512], [1.06, 5.25, 22.406], [10.163, 3.398, 19.774], [0.854, 1.71, 20.193], [0.9, 10.49, 18.165], [6.311, 8.756, 22.414], [4.406, 5.028, 15.874], [10.202, 7.075, 19.857], [7.714, 5.372, 16.442], [4.894, 0.004, 21.931], [4.986, 7.025, 19.823], [4.407, 9.556, 16.083], [8.897, 0.004, 23.514], [7.754, 5.253, 23.942], [2.097, 1.74, 18.251], [10.196, 1.752, 23.884], [4.944, 5.253, 23.89], [2.172, 7.001, 22.124], [6.308, 1.755, 22.415], [8.502, 3.496, 18.556], [6.31, 7.033, 18.317], [3.646, 7.001, 23.516], [3.644, 3.501, 23.515], [9.955, 10.469, 19.708], [10.141, 7.0, 21.924], [4.944, 8.751, 23.887], [6.135, 0.087, 18.341], [2.501, 5.251, 23.936], [1.227, 9.826, 12.784], [6.034, 1.74, 20.315], [8.9, 7.002, 23.515], [7.754, 8.758, 23.941], [0.832, 6.16, 15.594], [4.716, 3.58, 19.822], [3.809, 5.324, 19.244], [4.893, 7.002, 21.931], [10.196, 5.25, 23.881], [4.893, 3.502, 21.932], [2.173, 3.503, 22.119], [10.196, 8.747, 23.883], [5.95, 3.355, 18.255], [3.605, 8.558, 19.703], [8.973, 8.186, 16.69], [2.65, 10.021, 14.907], [7.561, 8.885, 17.927], [0.548, 5.211, 20.332], [7.422, 7.005, 22.131], [7.401, 1.74, 18.772], [7.162, 5.076, 18.287], [2.27, 1.974, 10.426], [3.494, 10.432, 17.918], [0.888, 8.823, 20.261], [0.856, 7.144, 18.201], [4.861, 8.22, 14.45], [0.727, 8.305, 14.684], [8.888, 6.001, 18.825], [10.104, 4.704, 12.128], [2.705, 1.552, 13.118], [3.958, 9.871, 12.612], [2.522, 5.314, 17.037], [7.382, 10.291, 14.373], [9.624, 6.25, 16.772], [8.824, 1.636, 20.172], [8.886, 8.681, 19.625], [4.756, 5.647, 12.997], [4.307, 2.782, 14.875], [6.025, 8.811, 20.303], [9.722, 9.402, 11.56], [6.363, 8.979, 16.3], [6.097, 5.99, 14.79], [9.277, 9.015, 13.776], [3.563, 1.916, 19.635], [8.221, 1.817, 14.719]]}, "structure_after_r2SCAN": {"cell_angstrom": [10.5, 10.5, 29.0], "elements": "Si O Si Si Si O O O O Si O O Si O O O O O Si O O Si O O Si Si O Si O Si O O O O Si O O Si O Si O O O Si Si O Si Si Si O Si O O O Si O O O O O O O O Si O O O O O Si O O Hf O Hf O O O O O O Hf O O O Hf Hf O Hf O O Hf Hf Hf O O Hf O Hf O O Hf Hf Hf O Hf O O O Hf O O Hf Hf Hf O O O O O O Hf O O Hf O O O O O O O O O O Hf O O Hf Hf O O O O O Pm O Lu O O Pm Pm Lu O O O Pm O Pm O Pm O O O", "tags": "00001001110001000001110011011001110110111000011011000011100110111100100022121212221221212222211121112112212222112212212112211122222111111211111111111111111111111111", "positions_angstrom": [[8.664, 9.329, 6.052], [10.185, 8.838, 5.991], [7.684, 6.596, 5.905], [7.259, 2.282, 8.331], [6.374, 8.912, 10.931], [2.057, 10.131, 5.973], [5.978, 1.662, 7.537], [3.823, 3.426, 12.15], [2.509, 5.507, 11.205], [2.788, 2.336, 8.94], [9.453, 3.037, 5.058], [3.985, 9.291, 7.448], [4.941, 5.082, 6.078], [6.366, 3.645, 13.88], [10.035, 4.465, 7.307], [1.264, 8.725, 8.037], [8.048, 9.364, 7.572], [1.68, 3.224, 8.104], [7.469, 8.053, 8.372], [2.688, 7.416, 12.868], [3.33, 7.423, 9.062], [4.363, 7.751, 12.79], [6.226, 5.941, 5.562], [8.746, 0.332, 5.442], [5.245, 4.326, 8.974], [4.024, 4.975, 11.636], [8.416, 2.32, 7.216], [7.857, 2.969, 13.813], [4.155, 3.144, 9.038], [5.539, 1.998, 5.992], [4.389, 0.881, 5.721], [1.26, 3.13, 12.644], [0.686, 5.85, 9.38], [7.226, 9.845, 11.891], [3.386, 0.126, 6.763], [7.705, 1.579, 9.696], [9.429, 3.47, 10.62], [2.026, 5.938, 5.926], [8.989, 4.157, 13.832], [1.703, 6.843, 11.743], [6.745, 3.776, 8.767], [6.88, 1.986, 5.069], [7.811, 8.13, 5.304], [4.512, 8.522, 8.75], [0.859, 4.606, 8.221], [7.955, 2.144, 12.36], [8.764, 2.018, 10.911], [1.22, 8.806, 6.415], [2.503, 2.409, 12.005], [5.037, 5.098, 10.371], [9.922, 4.499, 5.678], [8.8, 5.603, 5.283], [1.813, 5.718, 7.527], [5.887, 7.891, 8.231], [2.728, 10.066, 13.231], [9.815, 0.817, 11.007], [5.661, 7.7, 11.728], [4.932, 5.23, 7.682], [3.539, 5.602, 5.46], [1.347, 7.916, 10.523], [5.297, 0.365, 14.966], [0.9, 5.006, 5.162], [5.15, 9.453, 9.945], [1.668, 7.341, 9.005], [7.681, 8.27, 9.975], [3.161, 2.359, 16.464], [4.967, 3.49, 5.768], [1.839, 7.519, 5.673], [0.269, 6.622, 12.435], [8.409, 1.913, 5.645], [7.998, 6.759, 7.52], [3.024, 1.074, 8.006], [6.516, 4.839, 21.976], [7.628, 3.089, 21.686], [4.98, 10.063, 19.34], [10.349, -0.413, 21.488], [1.062, 3.041, 17.771], [7.958, 1.34, 23.5], [8.796, -0.234, 17.599], [5.149, 1.337, 23.452], [10.348, 3.082, 21.484], [3.852, -0.414, 23.075], [3.593, 7.51, 16.783], [2.38, -0.414, 21.683], [7.629, -0.409, 21.686], [2.356, 8.398, 18.087], [1.264, 1.336, 21.965], [6.331, 4.829, 19.85], [1.266, 8.336, 21.967], [2.707, 8.338, 23.497], [2.707, 1.339, 23.491], [9.104, 3.087, 23.073], [1.266, 4.835, 21.966], [10.343, 2.995, 19.326], [1.04, 1.313, 19.74], [1.085, 10.052, 17.737], [6.517, 8.341, 21.974], [4.388, 4.64, 15.552], [10.429, 6.637, 19.387], [7.673, 5.018, 16.075], [5.1, -0.411, 21.492], [5.13, 6.663, 19.372], [4.656, 9.211, 15.85], [9.103, -0.411, 23.074], [7.96, 4.838, 23.502], [2.284, 1.323, 17.868], [10.401, 1.338, 23.444], [5.15, 4.838, 23.45], [2.378, 6.586, 21.684], [6.513, 1.34, 21.975], [8.679, 3.084, 18.111], [6.497, 6.664, 17.894], [3.852, 6.586, 23.076], [3.85, 3.086, 23.075], [10.144, 10.039, 19.255], [10.347, 6.586, 21.484], [5.15, 8.336, 23.447], [6.287, -0.375, 17.867], [2.707, 4.836, 23.496], [1.248, 9.668, 12.751], [6.255, 1.311, 19.858], [9.106, 6.587, 23.075], [7.96, 8.343, 23.501], [1.042, 5.848, 15.21], [4.879, 3.184, 19.388], [3.97, 4.922, 18.826], [5.099, 6.587, 21.491], [10.402, 4.835, 23.441], [5.099, 3.087, 21.492], [2.379, 3.088, 21.679], [10.402, 8.332, 23.443], [6.128, 2.952, 17.842], [3.782, 8.224, 19.477], [9.288, 7.632, 16.287], [2.764, 9.618, 14.824], [7.82, 8.413, 17.458], [0.758, 4.787, 19.9], [7.628, 6.59, 21.691], [7.588, 1.312, 18.271], [7.338, 4.666, 17.95], [2.336, 1.963, 10.445], [3.649, 10.064, 17.624], [1.078, 8.41, 19.841], [1.17, 6.711, 17.818], [4.902, 7.859, 14.313], [0.698, 8.112, 14.584], [9.131, 5.547, 18.344], [10.272, 4.469, 12.246], [3.004, 1.201, 13.012], [3.994, 9.384, 12.472], [2.594, 4.936, 16.756], [7.474, 10.248, 14.169], [9.733, 5.606, 16.203], [9.012, 1.205, 19.679], [9.106, 8.24, 19.169], [4.572, 5.917, 12.809], [4.514, 2.479, 14.66], [6.241, 8.398, 19.873], [9.777, 9.251, 11.553], [6.709, 8.632, 15.8], [5.988, 5.808, 14.752], [9.318, 8.997, 13.704], [3.735, 1.541, 19.263], [8.005, 1.804, 14.933]]}, "notes_on_the_results": {"known_limit": "Where our DFT code holds a lanthanide's 4f shell in the core, it uses pslibrary's PAW files with an added f projector. That projector was set by agreement with VASP, so a repeat in VASP isn't wholly independent. "}, "run_times": ["melt and quench of 2 cells with the learned potential PET-MAD, 64 runs (164 atoms): 3,929 to 6,379 s each on 4 vCPUs (AMD EPYC).", "r²SCAN relaxation in our DFT code, 128 runs (164 atoms): 197 to 1,053 s each on 16 vCPUs (AMD EPYC, Intel Xeon).", "HSE06 single point in our DFT code, 4 runs (164 atoms): 778 to 956 s each on 16 vCPUs (AMD EPYC, Intel Xeon)."]}